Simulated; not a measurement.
{"material": "amorphous SiO₂/largely crystalline HfO₂ with an oxide layer of 50% In and 50% Nb, at 10.9×10¹⁴ cations/cm²", "family": "thinner and thicker dipole layers between amorphous silica and largely crystalline hafnia", "design": {"dopant": "Nb", "codopant": "In", "share": 50, "cations": 12}, "added_cations_1e14_per_cm2": {"In": 5.44, "Nb": 5.44}, "method": "Learned potentials made this structure. NEP89 quenched the two films, and PET-MAD relaxed them, and then, with every mass set to 25 u, melted the middle of the stack at 5000 K, held it at 3200 K for 4.5 ps, cooled it to 1400 K in 9 ps and then to 100 K, and relaxed it. r²SCAN at 500 eV (PAW, Γ point, dipole correction) then relaxed it for up to 12 steps, towards 0.12 eV/Å. Atoms tagged 0 stayed where the potentials put them, and those tagged 2 moved as one body. The undoped stacks' and crystalline oxides' values were calculated beforehand in the DFT code, with the same PAW files. A threshold shift is the vacuum step of a blank, which is the same stack with a layer of HfO₂, less this stack's. The blank's layer has as many cations as this one. What HSE06 adds to the blank is taken from a blank with eight. No cell was tested for whether bonds still join the silica to the hafnia.", "check_against_measurements": "At this dose the method failed its check. With La, Al and Y, mean shifts from the blank were 0.37 V off, where predicting no shift gives 0.29, though the three came out in the measured order. From the stack with no layer, which wasn't the check's zero, they were 0.20 V off. The measured values were interpolated or scaled from other doses, and the other elements and quantities are unchecked at this one. No measured shift was compared for In. No measured shift was compared for Nb.", "limits": "There is no silicon channel, gate metal or fixed charge, and the layer was put at the interface by hand. The potentials have no explicit long-range electrostatics. PET-MAD's energies favour large dipoles more than r²SCAN's do, so it probably exaggerates differences between layers. The slab's free faces can set its gap. The melt's height is fixed by an assumed volume for each oxide, which the added thickness mostly repeats.", "note": "This is one small glass. Its step scatters from glass to glass by 0.6 to 1.2 V, depending on the layer, so only the mean of many is a prediction. A state's shares are as the DFT code divides it among the atoms, and another division would give other shares.", "zero_of_the_shifts": "The blank only adds HfO₂ to HfO₂, which should shift nothing, yet its vacuum step lies 0.41 ± 0.05 V from that of the stack with no layer, for an unknown cause. So the zero of these shifts is unsure by about that much, and those from the blank were mostly more negative than the measured ones. This layer's mean shift is negative from the blank and positive from the stack with no layer, so the calculation doesn't show which way it moves a threshold.", "threshold_shift_of_all_cells_V": {"mean": -0.185, "standard_error": 0.071, "cells": 127, "mean_from_the_stack_with_no_layer": 0.226}, "r2SCAN": {"vacuum_step_hafnia_less_silica_eV": -1.387, "slab_gap_eV": 3.18, "highest_filled_state_shares": {"Si": 0.0, "O": 0.95, "Hf": 0.04, "Nb": 0.01, "In": 0.0}, "lowest_empty_state_shares": {"Si": 0.0, "O": 0.36, "Hf": 0.05, "Nb": 0.56, "In": 0.03}, "threshold_shift_V": -0.196, "largest_force_left_eV_per_angstrom": 0.437, "dopants": {"In": {"effective_coordination_number": 4.91, "oxygen_bond_angstrom": 2.112, "share_of_its_oxygens_on_Si": 0.23, "share_of_its_oxygens_on_Hf": 0.7}, "Nb": {"effective_coordination_number": 4.82, "oxygen_bond_angstrom": 1.924, "share_of_its_oxygens_on_Si": 0.21, "share_of_its_oxygens_on_Hf": 0.64}}, "Si_O_Si_bridges": 41, "oxygens_on_one_Si": 14, "O_O_bonds": 0}, "structure_from_the_learned_potentials": {"cell_angstrom": [10.5, 10.5, 31.0], "elements": "Si Si O O O O O Si O O Si O O O Si O O O Si O O Si Si O O O O Si O O O O Si O Si O Si O Si O O O O O Si O Si Si Si O O Si Si O O O O O O Si O O O O O Si O Si Si O Si O O O O Hf O Hf Hf Hf O O O O O O Hf Hf Hf O O O Hf Hf Hf O O O O O Hf O O O O Hf Hf O O Hf O Hf O O O Hf Hf O O O Hf Hf O O Hf O Hf Hf O Hf O Hf O O O O O O O O O O O O O Nb In O O O Nb O O O O Nb Nb In Nb O O O O O O In O O O O O In In O In O Nb O O O", "tags": "000111010100000011001001000110110001111011011111100000000101101100010110222122122112112112122112112122221111222212121212121111222122111111112222111111111111111111111111111111111111", "positions_angstrom": [[7.484, 8.54, 6.282], [7.099, 0.85, 6.271], [1.597, 6.34, 5.94], [8.56, 9.157, 13.806], [1.556, 8.354, 16.124], [7.774, 9.262, 11.367], [4.735, 9.194, 8.949], [1.476, 8.05, 11.233], [6.748, 2.186, 5.405], [0.271, 2.168, 11.743], [2.865, 2.581, 6.408], [6.34, 3.605, 7.515], [8.898, 7.745, 6.329], [1.711, 3.65, 5.971], [1.023, 4.974, 6.582], [5.766, 0.5, 7.171], [7.015, 8.655, 16.195], [4.646, 5.397, 12.274], [5.43, 6.338, 6.046], [4.28, 2.982, 5.767], [4.859, 2.841, 11.337], [6.027, 9.98, 8.421], [9.657, 0.68, 8.101], [6.091, 3.314, 13.762], [5.428, 6.012, 7.661], [2.886, 7.628, 7.897], [1.308, 4.886, 8.184], [10.001, 3.679, 15.646], [8.879, 6.411, 10.503], [9.919, 5.189, 6.39], [6.643, 0.283, 9.656], [9.852, 7.153, 17.91], [6.574, 5.019, 8.298], [10.076, 2.051, 8.896], [5.82, 3.424, 5.974], [1.153, 6.48, 10.73], [8.072, 10.45, 10.338], [10.397, 4.834, 16.715], [0.09, 5.715, 18.035], [6.456, 7.503, 5.616], [1.839, 2.81, 10.061], [9.104, 3.853, 10.559], [7.07, 8.876, 7.831], [3.949, 9.168, 14.48], [4.02, 4.19, 11.348], [6.718, 4.888, 9.916], [8.076, 5.053, 10.838], [1.872, 2.372, 11.62], [7.245, 9.138, 12.888], [3.097, 2.569, 8.007], [2.08, 8.963, 5.811], [1.762, 10.338, 6.642], [2.645, 7.499, 6.292], [8.332, 1.097, 7.291], [2.472, 10.2, 8.085], [7.482, 9.965, 5.471], [10.321, 6.966, 8.341], [2.667, 8.709, 10.357], [4.007, 6.961, 5.603], [10.265, 7.034, 9.97], [2.565, 3.834, 12.24], [2.395, 1.121, 5.887], [9.179, 10.093, 9.198], [3.552, 4.644, 9.836], [0.201, 0.15, 6.971], [9.241, 6.435, 7.219], [7.943, 5.784, 7.911], [9.694, 2.355, 10.512], [3.154, 8.936, 8.819], [0.025, 8.528, 10.632], [2.429, 3.807, 8.948], [5.884, 4.93, 5.318], [5.588, 4.248, 23.665], [5.591, 7.748, 23.658], [8.116, 0.754, 23.859], [6.132, 7.874, 21.23], [8.113, 7.752, 23.856], [4.332, 0.748, 25.242], [0.526, 0.806, 21.222], [9.582, 4.25, 25.254], [2.862, 7.745, 23.849], [0.59, 7.758, 20.2], [4.466, 9.23, 21.064], [0.341, 0.761, 23.661], [7.18, 5.764, 18.143], [4.595, 8.523, 16.942], [4.333, 4.246, 25.248], [6.063, 7.14, 17.15], [0.852, 8.511, 18.226], [5.622, 2.5, 25.622], [1.719, 2.547, 21.945], [0.338, 4.248, 23.671], [9.582, 7.751, 25.243], [0.239, 1.216, 17.912], [5.792, 4.0, 21.602], [3.182, 2.494, 25.677], [6.724, 9.566, 22.096], [3.674, 2.904, 18.284], [0.374, 9.503, 25.605], [2.163, 4.502, 20.114], [1.75, 9.499, 24.138], [0.34, 7.747, 23.661], [2.866, 0.751, 23.852], [3.183, 9.496, 25.663], [6.339, 0.712, 19.931], [8.146, 1.664, 20.39], [0.462, 4.269, 21.391], [1.287, 2.095, 19.547], [8.432, 6.006, 25.676], [9.585, 0.752, 25.246], [5.593, 0.758, 23.663], [1.746, 2.498, 24.151], [8.168, 7.642, 20.77], [5.621, 9.499, 25.61], [4.016, 6.71, 20.781], [6.998, 6.0, 24.148], [5.445, 9.959, 15.642], [8.113, 4.251, 23.868], [6.847, 2.321, 22.065], [3.183, 6.001, 25.674], [4.499, 9.562, 18.816], [7.0, 9.503, 24.146], [6.52, 5.904, 21.881], [1.667, 6.198, 18.155], [5.271, 0.591, 21.554], [4.322, 2.494, 21.687], [4.331, 7.745, 25.238], [1.746, 5.995, 24.15], [8.435, 9.502, 25.674], [9.977, 7.447, 21.751], [0.372, 6.003, 25.622], [6.998, 2.502, 24.153], [7.281, 0.778, 15.563], [3.642, 0.781, 19.966], [1.506, 9.648, 22.056], [8.976, 1.735, 18.621], [1.388, 6.168, 22.075], [4.728, 1.322, 14.951], [9.387, 5.568, 21.764], [2.985, 3.321, 15.498], [8.434, 2.501, 25.682], [5.622, 6.0, 25.614], [0.374, 2.498, 25.625], [2.862, 4.247, 23.865], [7.611, 5.154, 12.402], [3.254, 5.877, 19.277], [2.075, 4.552, 14.194], [6.081, 6.025, 15.222], [4.894, 0.462, 17.33], [2.196, 0.942, 16.947], [6.808, 2.607, 15.275], [2.74, 1.208, 12.271], [5.935, 8.136, 19.133], [8.356, 3.628, 15.475], [1.642, 8.26, 12.827], [6.147, 5.842, 13.387], [3.616, 1.986, 16.586], [8.219, 5.655, 19.955], [2.475, 8.097, 14.576], [10.13, 9.908, 17.11], [0.77, 10.221, 19.325], [2.877, 8.338, 18.981], [8.531, 1.338, 11.014], [7.174, 3.75, 20.015], [2.977, 6.33, 14.516], [8.751, 9.714, 15.709], [0.132, 4.128, 14.234], [6.478, 7.64, 12.994], [10.447, 2.254, 16.201], [9.726, 2.677, 21.274], [9.214, 0.142, 21.115], [2.544, 8.132, 21.205], [5.869, 4.111, 18.377], [4.493, 5.818, 17.874], [4.76, 1.413, 12.818], [10.122, 4.9, 19.367], [3.07, 2.604, 20.142], [4.561, 4.34, 20.025], [5.7, 3.109, 16.664], [6.11, 10.258, 13.288]]}, "structure_after_r2SCAN": {"cell_angstrom": [10.5, 10.5, 31.0], "elements": "Si Si O O O O O Si O O Si O O O Si O O O Si O O Si Si O O O O Si O O O O Si O Si O Si O Si O O O O O Si O Si Si Si O O Si Si O O O O O O Si O O O O O Si O Si Si O Si O O O O Hf O Hf Hf Hf O O O O O O Hf Hf Hf O O O Hf Hf Hf O O O O O Hf O O O O Hf Hf O O Hf O Hf O O O Hf Hf O O O Hf Hf O O Hf O Hf Hf O Hf O Hf O O O O O O O O O O O O O Nb In O O O Nb O O O O Nb Nb In Nb O O O O O O In O O O O O In In O In O Nb O O O", "tags": "000111010100000011001001000110110001111011011111100000000101101100010110222122122112112112122112112122221111222212121212121111222122111111112222111111111111111111111111111111111111", "positions_angstrom": [[7.484, 8.54, 6.282], [7.099, 0.85, 6.271], [1.597, 6.34, 5.94], [8.477, 8.879, 13.578], [1.444, 8.57, 15.838], [7.766, 9.098, 11.145], [4.735, 9.194, 8.949], [1.519, 8.021, 11.246], [6.748, 2.186, 5.405], [0.139, 2.266, 11.752], [2.865, 2.581, 6.408], [6.34, 3.605, 7.515], [8.898, 7.745, 6.329], [1.711, 3.65, 5.971], [1.023, 4.974, 6.582], [5.766, 0.5, 7.171], [6.821, 8.826, 15.897], [4.492, 5.336, 12.15], [5.43, 6.338, 6.046], [4.28, 2.982, 5.767], [4.824, 2.677, 11.34], [6.027, 9.98, 8.421], [9.657, 0.68, 8.101], [5.994, 3.742, 13.607], [5.428, 6.012, 7.661], [2.886, 7.628, 7.897], [1.308, 4.886, 8.184], [9.982, 3.868, 15.191], [8.915, 6.395, 10.471], [9.919, 5.189, 6.39], [6.651, 0.3, 9.633], [9.58, 7.384, 17.426], [6.574, 5.019, 8.298], [10.076, 2.051, 8.896], [5.82, 3.424, 5.974], [1.182, 6.459, 10.72], [8.079, 10.396, 10.279], [10.103, 4.978, 16.372], [-0.18, 5.949, 17.606], [6.456, 7.503, 5.616], [1.671, 2.862, 9.982], [8.963, 3.819, 10.469], [7.07, 8.876, 7.831], [3.75, 9.768, 13.924], [4.0, 4.035, 11.296], [6.668, 4.942, 9.91], [8.045, 5.087, 10.808], [1.725, 2.358, 11.511], [7.174, 8.928, 12.636], [3.097, 2.569, 8.007], [2.08, 8.963, 5.811], [1.762, 10.338, 6.642], [2.645, 7.499, 6.292], [8.332, 1.097, 7.291], [2.472, 10.2, 8.085], [7.482, 9.965, 5.471], [10.321, 6.966, 8.341], [2.694, 8.689, 10.352], [4.007, 6.961, 5.603], [10.295, 7.03, 9.971], [2.549, 3.694, 12.158], [2.395, 1.121, 5.887], [9.204, 10.059, 9.157], [3.571, 4.529, 9.79], [0.201, 0.15, 6.971], [9.241, 6.435, 7.219], [7.943, 5.784, 7.911], [9.604, 2.354, 10.487], [3.154, 8.936, 8.819], [0.069, 8.517, 10.642], [2.4, 3.795, 8.917], [5.884, 4.93, 5.318], [5.385, 4.549, 23.163], [5.388, 8.049, 23.156], [7.913, 1.056, 23.357], [5.833, 8.153, 20.72], [7.91, 8.054, 23.354], [4.129, 1.049, 24.74], [0.37, 1.089, 20.725], [9.379, 4.551, 24.752], [2.659, 8.046, 23.347], [0.285, 8.038, 19.788], [4.195, 9.522, 20.571], [0.138, 1.062, 23.159], [6.88, 6.048, 17.802], [4.218, 8.59, 16.128], [4.13, 4.547, 24.746], [5.795, 7.335, 16.713], [0.604, 8.715, 17.822], [5.419, 2.801, 25.12], [1.554, 2.862, 21.441], [0.134, 4.549, 23.169], [9.379, 8.052, 24.741], [0.158, 1.445, 17.434], [5.603, 4.267, 21.119], [2.979, 2.795, 25.175], [6.475, 9.837, 21.589], [3.665, 3.106, 17.848], [0.17, 9.804, 25.103], [1.943, 4.76, 19.589], [1.547, 9.8, 23.636], [0.137, 8.048, 23.158], [2.663, 1.052, 23.35], [2.98, 9.797, 25.161], [6.185, 1.064, 19.476], [7.999, 1.954, 19.89], [0.258, 4.611, 20.918], [1.159, 2.354, 19.052], [8.229, 6.307, 25.174], [9.382, 1.053, 24.744], [5.39, 1.059, 23.161], [1.543, 2.799, 23.649], [7.856, 7.985, 20.229], [5.418, 9.8, 25.108], [3.865, 6.988, 20.331], [6.795, 6.302, 23.645], [5.389, 10.116, 15.158], [7.91, 4.552, 23.366], [6.672, 2.607, 21.584], [2.98, 6.302, 25.172], [4.11, 9.835, 18.375], [6.798, 9.804, 23.644], [6.336, 6.19, 21.364], [1.382, 6.45, 17.721], [5.09, 0.876, 21.05], [4.136, 2.773, 21.234], [4.128, 8.046, 24.735], [1.542, 6.296, 23.648], [8.232, 9.803, 25.172], [9.585, 7.916, 21.276], [0.169, 6.304, 25.12], [6.795, 2.803, 23.651], [7.273, 0.844, 15.098], [3.474, 1.066, 19.498], [1.329, 9.935, 21.561], [8.903, 1.966, 18.148], [1.328, 6.421, 21.577], [4.824, 1.571, 14.516], [9.213, 5.993, 21.342], [2.986, 3.519, 15.21], [8.231, 2.802, 25.179], [5.418, 6.301, 25.112], [0.171, 2.799, 25.122], [2.659, 4.548, 23.363], [7.615, 5.231, 12.351], [3.016, 6.189, 18.82], [2.152, 4.811, 13.909], [5.999, 6.103, 15.066], [4.831, 0.524, 16.881], [2.218, 1.067, 16.605], [6.763, 2.676, 14.889], [2.493, 1.03, 11.908], [5.554, 8.462, 18.602], [8.37, 3.612, 14.948], [1.748, 8.184, 12.828], [6.021, 5.734, 13.25], [3.623, 2.127, 16.19], [7.975, 5.933, 19.559], [2.682, 8.291, 14.558], [10.006, 10.127, 16.708], [0.685, 10.464, 18.886], [2.639, 8.438, 18.532], [8.522, 1.258, 11.008], [6.989, 4.003, 19.548], [3.151, 6.498, 14.413], [8.629, 9.713, 15.366], [0.178, 4.505, 13.886], [6.286, 7.557, 12.73], [10.569, 2.475, 15.713], [9.568, 2.97, 20.796], [9.057, 0.4, 20.635], [2.287, 8.283, 20.847], [5.632, 4.358, 17.93], [4.197, 6.009, 17.414], [4.453, 0.933, 12.457], [9.878, 5.2, 18.984], [2.903, 2.917, 19.708], [4.327, 4.629, 19.595], [5.826, 3.063, 16.417], [6.125, 10.153, 12.989]]}, "run_times": ["melt and quench of 2 cells with the learned potential PET-MAD, 64 runs (180 atoms): 2,372 to 5,645 s each on 4 vCPUs (AMD EPYC, Intel Xeon).", "r²SCAN relaxation, 128 runs (180 atoms): 135 to 1,018 s each on 16 vCPUs (AMD EPYC, Intel Xeon).", "HSE06 single point, 4 runs (180 atoms): 771 to 895 s each on 16 vCPUs (AMD EPYC)."]}